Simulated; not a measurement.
{"formula": "K3LiSiO4", "space_group": "P2_1/c", "property": "relaxed structure and formation energy", "method": {"name": "r²SCAN", "program": "dft", "known_error": "On oxides and halides in our tests, it missed measured formation enthalpies by 0.07 eV per atom and volumes by 1% on average. Its competing phases and elements may have used any of our builds. Put on one zero, their energies agreed within 0.13 meV per atom in nine of ten, but about one magnetic run in fifty ended in another state."}, "notes": ["A learned potential took the relaxation's first steps, and DFT finished it. No distortion of lower symmetry was looked for, except any that an order of spins or orbitals brings, so the crystal may be unstable against one.", "The hull is built from a list of measured and predicted phases of these elements, in the same method. Most of those were relaxed by a learned potential and then loosely by DFT, which in a few left the potential's cell as it was.", "A label such as K1 counts that element's sites, in the structure's order.", "The formation energy is relative to bcc K, bcc Li, diamond Si and O₂ molecules.", "Our list of phases has no other structure of this formula, so none was compared.", "The gap in r²SCAN is typically 20 to 30% too narrow, by our tests."], "values": {"formation_energy_eV_per_atom": -2.328, "energy_above_hull_meV_per_atom": 0, "cohesive_energy_eV_per_atom": 4.57, "band_gap_eV": 4.56, "gap_is_direct": true, "least_direct_gap_eV": 4.56, "density_g_per_cm3": 2.63, "volume_Å3_per_atom": 15.2, "magnetic_order": "none", "dimensions_of_bonding": 3, "is_polar": false, "nearest_neighbours_Å": {"Si–O": 1.64, "Li–O": 1.95, "K–O": 2.61}, "neighbours": {"K1": "7 O at 2.66 to 3.09 Å [1 more O at 3.51 Å]", "K2": "6 O (4 at 2.61 to 2.81 and 2 at 3.22 to 3.26 Å), 2 Li at 3.11 and 3.13 Å and 2 K at 3.20 Å [1 more O at 3.83 Å]", "K3 and K4": "5 O (4 at 2.61 to 2.70 and 1 at 3.13 Å) [2 more O at 3.42 to 3.45 Å]", "K5": "7 O at 2.66 to 3.36 Å, 2 Li at 3.11 and 3.24 Å, 3 K (2 at 3.20 and 1 at 3.32 Å) and 1 Si at 3.32 Å [1 more O at 3.52 Å]", "K6": "6 O at 2.64 to 3.22 Å, 1 Li at 3.11 Å, 1 Si at 3.19 Å and 2 K at 3.20 and 3.24 Å [2 more O at 3.82 to 3.83 Å]", "Li1 and Li2": "4 O at 1.95 to 2.03 Å [LiO₄, with angles of 82 to 132°]", "Si1 and Si2": "4 O at 1.64 to 1.66 Å [SiO₄ tetrahedron, angles 104 to 113°]", "O1, O6 and O8": "1 Si at 1.65 to 1.66 Å, 1 Li at 1.96 to 2.03 Å and 5 K at 2.61 to 3.36 Å", "O2": "1 Si at 1.66 Å, 1 Li at 1.96 Å and 5 K (3 at 2.67 to 2.76 and 2 at 3.13 to 3.26 Å)", "O3, O4 and O5": "1 Si at 1.64 Å, 1 Li at 1.95 to 1.96 Å and 4 K at 2.61 to 3.02 Å", "O7": "1 Si at 1.64 Å, 1 Li at 1.95 Å and 4 K (1 at 2.63, 2 at 2.66 and 1 at 3.03 Å)"}, "shortest_distances_of_other_pairs_Å": {"Li–Si": 2.45, "K–K": 3.17}, "lowest_mixture_of_other_formulas": [{"formula": "K4SiO4", "space_group": "P2_1/c", "share_of_atoms": 0.5, "formation_energy_eV_per_atom": -2.212, "structure_is_from": "the Materials Project"}, {"formula": "K2Li2SiO4", "space_group": "P-1", "share_of_atoms": 0.5, "formation_energy_eV_per_atom": -2.417, "structure_is_by_analogy": true}], "energy_above_that_mixture_meV_per_atom": -14}, "measured": ["Measured at an unlisted temperature: a = 11.328 Å, b = 9.738 Å, c = 11.771 Å and β = 121.30° (Hofmann and Hoppe, Zeitschrift für anorganische und allgemeine Chemie 560, 35, 1988; COD 1540097). The relaxed volume is 1.4% smaller. In the measured cell, the relaxed fractional coordinates put every atom within 0.04 Å of its measured place.", "Measured: volume 15.41 Å³/atom (diffraction)."], "structure": {"cell": {"a": 11.273, "b": 9.67, "c": 11.771, "beta": 121.46}, "sites": [["K", "4e", 0.1433, 0.0807, 0.1088], ["K", "4e", 0.1617, 0.0905, 0.591], ["K", "4e", 0.1879, 0.7417, 0.5298], ["K", "4e", 0.3106, 0.7319, 0.8407], ["K", "4e", 0.3471, 0.0873, 0.458], ["K", "4e", 0.3544, 0.0825, 0.9399], ["Li", "4e", 0.0139, 0.1346, 0.2834], ["Li", "4e", 0.4829, 0.1217, 0.7638], ["Si", "4e", 0.0242, 0.1123, 0.7833], ["Si", "4e", 0.4806, 0.1253, 0.2662], ["O", "4e", 0.0439, 0.7038, 0.6465], ["O", "4e", 0.0954, 0.5451, 0.8614], ["O", "4e", 0.1103, 0.5228, 0.3738], ["O", "4e", 0.1232, 0.2219, 0.7632], ["O", "4e", 0.3783, 0.2282, 0.1416], ["O", "4e", 0.3966, 0.5578, 0.2542], ["O", "4e", 0.3993, 0.5105, 0.7768], ["O", "4e", 0.4563, 0.7249, 0.101]], "relaxed_in": "r²SCAN", "before_relaxation": {"source": "a measured one from the Crystallography Open Database", "space_group": "P2_1/c", "cell": {"a": 11.328, "b": 9.738, "c": 11.771, "beta": 121.3}, "sites": [["K", "4e", 0.1441, 0.0822, 0.1093], ["K", "4e", 0.1626, 0.0879, 0.5923], ["K", "4e", 0.1849, 0.7409, 0.5277], ["K", "4e", 0.3136, 0.7299, 0.8415], ["K", "4e", 0.3459, 0.0881, 0.4576], ["K", "4e", 0.3534, 0.0809, 0.9404], ["Li", "4e", 0.0122, 0.1374, 0.2819], ["Li", "4e", 0.484, 0.1198, 0.7645], ["Si", "4e", 0.0231, 0.1109, 0.7823], ["Si", "4e", 0.4817, 0.1266, 0.2662], ["O", "4e", 0.0461, 0.7019, 0.6494], ["O", "4e", 0.094, 0.5439, 0.8613], ["O", "4e", 0.1095, 0.5215, 0.3735], ["O", "4e", 0.1203, 0.2195, 0.7617], ["O", "4e", 0.381, 0.2288, 0.1431], ["O", "4e", 0.3981, 0.5588, 0.256], ["O", "4e", 0.4004, 0.5075, 0.7775], ["O", "4e", 0.453, 0.7244, 0.1012]]}}, "notes_on_the_results": {"notes": ["Through its 4 O, each Li shares edges with 2 Si. Through its 4 O, each Si shares edges with 2 Li. That count leaves out K.", "The relaxed crystal is itself among the listed phases, one from the Materials Project, and the Materials Project or the COD lists a sample in its space group.", "No moments survive from a start with parallel spins.", "The band gap is direct, at Γ."]}, "run_times": {"relaxation_and_ground_state": ["The learned potential PET-MAD, first guess at the structure, which DFT may not use (72 atoms): 15 s on 4 vCPUs (AMD EPYC).", "r²SCAN single point (72 atoms, 8 k-points, spin-polarised): 1.8 min on 4 vCPUs (Intel Xeon Platinum 8124M).", "r²SCAN single point (72 atoms, 32 k-points): 31 s on 16 vCPUs (AMD EPYC).", "r²SCAN relaxation (72 atoms, 8 k-points, 5 steps): 57 s on 4 vCPUs (Intel Xeon 6975P-C).", "r²SCAN single point with band energies (72 atoms, 8 k-points, bands at 49 k-points): 4 s on one H100 GPU.", "r²SCAN single point with band energies (72 atoms, 8 k-points, bands at 5 k-points): 74 s on 4 vCPUs (Intel Xeon Platinum 8259CL).", "Together these used 25 vCPU-minutes and 4 s of an H100."]}}